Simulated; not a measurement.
{"formula": "BaZrN2", "space_group": "P4/nmm", "property": "relaxed structure and formation energy", "method": {"name": "r²SCAN", "program": "dft", "known_error": "On compounds other than oxides and halides in our tests, it missed measured formation enthalpies by 0.06 eV per atom and volumes by 1.6% on average. Its competing phases and elements may have used one too. Put on one zero, their energies agreed within 0.13 meV per atom in nine of ten, but about one magnetic run in fifty ended in another state."}, "notes": ["A learned potential took the relaxation's first steps, and DFT finished it. No distortion of lower symmetry was looked for, except any that an order of spins or orbitals brings, so the crystal may be unstable against one.", "The hull is built from a list of measured and predicted phases of these elements, in the same method. Most of those were relaxed by a learned potential and then loosely by DFT, which in a few left the potential's cell as it was.", "In our tests the cohesive energies of 22 transition metals missed by 0.4 eV per atom on average, and a compound carries its elements' errors in proportion.", "A label such as N1 counts that element's sites, in the structure's order.", "The formation energy is relative to bcc Ba, ω-Zr (lower in r²SCAN than its usual form) and N₂ molecules.", "The gap in r²SCAN is typically 20 to 30% too narrow, by our tests."], "caution": "Some of these results are doubtful; see the notes after them.", "structure": {"origin_choice": 2, "cell": {"a": 4.17, "c": 8.404}, "sites": [["Ba", "2c", 0.25, 0.25, 0.3481], ["Zr", "2c", 0.25, 0.25, 0.9124], ["N", "2a", 0.75, 0.25, 0], ["N", "2c", 0.25, 0.25, 0.6755]], "relaxed_in": "r²SCAN", "before_relaxation": {"source": "a calculated one from the Materials Project", "space_group": "P4/nmm", "origin_choice": 2, "cell": {"a": 4.18, "c": 8.434}, "sites": [["Ba", "2c", 0.25, 0.25, 0.347], ["Zr", "2c", 0.25, 0.25, 0.9129], ["N", "2a", 0.75, 0.25, 0], ["N", "2c", 0.25, 0.25, 0.6767]]}}, "values": {"formation_energy_eV_per_atom": -1.534, "energy_above_hull_meV_per_atom": 0, "cohesive_energy_eV_per_atom": 5.86, "band_gap_eV": 1.47, "gap_is_direct": true, "least_direct_gap_eV": 1.47, "density_g_per_cm3": 5.83, "volume_Å3_per_atom": 18.27, "magnetic_order": "none", "dimensions_of_bonding": 3, "is_polar": false, "nearest_neighbours_Å": {"Zr–N": 1.99, "Ba–N": 2.75}, "neighbours": {"Ba": "5 N (1 at 2.75 and 4 at 2.96 Å) [BaN₅ square pyramid; 4 more N at 3.59 Å]", "Zr": "5 N (1 at 1.99 and 4 at 2.21 Å) and 4 Zr at 3.30 Å [ZrN₅ square pyramid]", "N1": "4 Zr at 2.21 Å", "N2": "1 Zr at 1.99 Å and 5 Ba (1 at 2.75 and 4 at 2.96 Å)"}, "shortest_distances_of_other_pairs_Å": {"Ba–Zr": 3.66, "Ba–Ba": 3.9}, "lowest_mixture_of_other_formulas": [{"formula": "Ba5Zr2N6", "space_group": "P-1", "share_of_atoms": 0.65, "formation_energy_eV_per_atom": -1.178, "structure_is_by_analogy": true}, {"formula": "Zr3N4", "space_group": "Pnma", "share_of_atoms": 0.35, "formation_energy_eV_per_atom": -1.806, "structure_is_from": "the Materials Project"}], "energy_above_that_mixture_meV_per_atom": -136}, "measured": ["Measured: band gap 1.97 eV (polycrystal, optical absorption edge).", "Measured: smallest direct gap 1.99 eV (298 K, diffuse reflectance)."], "notes_on_the_results": {"notes": ["Through its 5 N, Ba shares edges with 8 Ba, and corners with 4 Ba (Ba–N–Ba 172°) and 5 Zr. Through its 5 N, Zr shares edges with 4 Zr, and corners with 5 Ba and 4 Zr (Zr–N–Zr 141°).", "Learned potentials relaxed some other structures of this formula and put them higher, and DFT didn't calculate them, so one may still be lower.", "The relaxed crystal is itself among the listed phases, one from the Materials Project, and the Materials Project or the COD lists a sample in its space group.", "No moments survive from a start with parallel spins.", "The band gap is direct, at Z. The conduction bands are as low at Γ, to within 0.01 eV."]}, "run_times": {"relaxation_and_ground_state": ["r²SCAN single point, 2 runs (8 atoms): 5 s (64 k-points, spin-polarised) and 9 s (294 k-points) on 4 vCPUs (Intel Xeon).", "r²SCAN relaxation (8 atoms, 64 k-points, 6 steps): 8 s on 4 vCPUs (Intel Xeon Platinum 8488C).", "r²SCAN single point with band energies, 6 runs (8 atoms, 64 k-points): from 4 s to 7 s (both of those: bands at 6 k-points) on 4 vCPUs, summing to 33 s.", "Together these used 3.7 vCPU-minutes."]}}